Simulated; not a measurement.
{"formula": "CaZn2Ti2O7", "space_group": "Imm2", "property": "lattice thermal conductivity", "of": {"temperature_K": 600}, "method": {"name": "the phonons' Boltzmann equation with three-phonon, four-phonon and isotope scattering, and wave-like tunnelling between branches, on forces from r²SCAN", "program": "The DFT code, phono3py 4.13 and FourPhonon 1.3, with our own scripts for the force constants", "known_error": "In our test of r²SCAN near 300 K on 7 crystals with such strongly damped phonons, it was typically a factor of 1.4 from the measured value, and mostly too low."}, "notes": ["The crystal is taken as perfectly ordered, and any mixing of its elements on one kind of site, as in a solid solution, would usually lower the conductivity, and greatly if their masses differ widely.", "The conductivity is a mean over directions, for the perfect lattice as it is at 0 K, whether or not that survives to this temperature.", "The force constants were fitted to the forces in 118 randomly displaced supercells, with Born charges found by perturbation theory with r²SCAN.", "The strongest bonds set the cubic forces' share, which says little of a loosely held atom.", "The carriers' medians are weighted by the heat that each mode carries, and that of the free path needn't be the product of the other two. These medians follow whichever modes still carry the heat, so more scattering can raise them.", "Branches are counted from the lowest at each wavevector.", "The phonons' mesh has 702 wavevectors, and a listed mode's share of the heat is that of all its equivalent wavevectors together. The modes nearest Γ also stand for the longer waves that the mesh misses, so their shares, and those of the lowest frequencies, depend on the mesh.", "Tunnelling between branches is in the conductivity, and is left out of the shares of the heat and of the medians.", "An element's sites are numbered in the order in which the structure lists them.", "Wavevectors q are in the reciprocal axes of the conventional cell. After ≡ comes the shortest equivalent one.", "The remaining notes are on the crystal's structure and ground state.", "In a wide-gap oxide of Ti, V, Nb, Ta, Mo or W, the gap in r²SCAN is typically 0 to 15% below the measured edge of absorption, by our tests."], "caution": "Some of these results are doubtful; see the notes after them.", "structure": {"cell": {"a": 3.569, "b": 16.103, "c": 4.915}, "sites": [["Ca", "2a", 0, 0, 0], ["Zn", "4d", 0, 0.2799, 0.4422], ["Ti", "4d", 0, 0.389, 0.939], ["O", "2b", 0, 0.5, 0.8087], ["O", "4d", 0, 0.1166, 0.3151], ["O", "4d", 0, 0.2665, 0.8498], ["O", "4d", 0, 0.3985, 0.3032]], "relaxed_in": "r²SCAN", "starting_structure": "a calculated one from the Alexandria database"}, "values": {"conductivity_W_per_m_K": 3.1, "conductivity_by_axis_W_per_m_K": {"a": 3.9, "b": 2.5, "c": 2.9}, "isotopically_pure_conductivity_W_per_m_K": 3.1, "conductivity_in_100_nm_grains_W_per_m_K": 2.8, "conductivity_by_axis_within_one_100_nm_grain_W_per_m_K": {"a": 3.6, "b": 2.2, "c": 2.5}, "frequency_below_which_heat_is_carried_in_100_nm_grains_cm-1": {"50%": 84, "90%": 409}, "percent_of_heat_by_the_lowest_three_branches_in_100_nm_grains": 61, "lattice_thermal_diffusivity_mm2_per_s": 0.95, "isochoric_heat_capacity_MJ_per_m3_K": 3.26, "heat_carriers": {"median_free_path_nm": 8.5, "median_speed_km_per_s": 3.2, "median_lifetime_ps": 2.7, "percent_of_heat_capacity_that_carries_half_the_heat": 1.1}, "frequency_below_which_heat_is_carried_cm-1": {"50%": 74, "90%": 345}, "percent_of_heat_by_frequency_cm-1": {"0 to 50": 30, "50 to 100": 34, "100 to 150": 13, "150 to 200": 6, "200 to 250": 3, "250 to 300": 2, "300 to 350": 1, "350 to 400": 1, "400 to 450": 2, "450 to 500": 1, "over 500": 5}, "percent_of_heat_by_branch": {"1": 23, "2": 24, "3": 20, "4": 4, "5": 4, "6": 2, "7 to 36": 24}, "modes_that_carry_the_most_heat": [{"branch": 3, "at": "q = (0, 0, 1/9)", "equivalent_wavevectors": 2, "frequency_cm-1": 47, "speed_km_per_s": 6.1, "lifetime_ps": 12, "percent_of_heat": 3.2}, {"branch": 3, "at": "q = (0, 1/3, 1/9)", "equivalent_wavevectors": 4, "frequency_cm-1": 65, "speed_km_per_s": 6.0, "lifetime_ps": 5.2, "percent_of_heat": 2.1}, {"branch": 3, "at": "q = (0, 1/3, 0)", "equivalent_wavevectors": 2, "frequency_cm-1": 43, "speed_km_per_s": 6.0, "lifetime_ps": 9.4, "percent_of_heat": 2.1}, {"branch": 3, "at": "q = (1/13, 1/3, 1/9)", "equivalent_wavevectors": 8, "frequency_cm-1": 79, "speed_km_per_s": 5.6, "lifetime_ps": 2.9, "percent_of_heat": 1.8}, {"branch": 2, "at": "q = (0, 1/3, 0)", "equivalent_wavevectors": 2, "frequency_cm-1": 26, "speed_km_per_s": 3.7, "lifetime_ps": 20, "percent_of_heat": 1.7}, {"branch": 3, "at": "q = (1/13, 1/3, 0)", "equivalent_wavevectors": 4, "frequency_cm-1": 65, "speed_km_per_s": 6.1, "lifetime_ps": 4.1, "percent_of_heat": 1.7}, {"branch": 1, "at": "q = (1/13, 1/3, 1/9)", "equivalent_wavevectors": 8, "frequency_cm-1": 29, "speed_km_per_s": 3.2, "lifetime_ps": 8.1, "percent_of_heat": 1.7}, {"branch": 2, "at": "q = (1/13, 1/3, 0)", "equivalent_wavevectors": 4, "frequency_cm-1": 34, "speed_km_per_s": 3.6, "lifetime_ps": 10, "percent_of_heat": 1.5}], "heat_capacity_weighted_anharmonic_linewidth_percent_of_frequency": 5.9, "cubic_forces_at_classical_thermal_displacements_percent_of_harmonic": 23, "four_phonon_percent_of_heat_carrying_phonons_scattering": 12, "tunnelling_percent_of_conductivity": 25}, "ground_state": {"method": "r²SCAN", "program": "dft", "energy_above_hull_meV_per_atom": 58, "magnetic_order": "none"}, "notes_on_the_results": {"notes": ["The conductivity would be 11% higher without four-phonon scattering, and 1% lower in the relaxation-time approximation.", "Our own correction for the longest sound waves, which phono3py's mesh samples poorly, gives 9% of the conductivity.", "The grains' walls are taken to scatter every phonon. The conductivity in grains includes 0.76 W/(m K) of tunnelling, which was calculated again with the walls' scattering added to the modes' widths. The values by axis within one grain include tunnelling.", "Tunnelling isn't calculated again for the mean values without four-phonon scattering and with one isotope of each element, but is held at 0.76 W/(m K).", "By the fitted force constants, the lowest optical mode at Γ is 121 cm⁻¹, moving the atoms mostly along a, with 43% of its kinetic energy on Zn, 38% on Ti and 18% on O; and the lowest mode of the waves that double the cell, at the zone-boundary point q = (0, 0, 1) ≡ (0, 1, 0), is 68 cm⁻¹, moving the atoms mostly along c, with 60% of its kinetic energy on Zn, 24% on O (12% on O3) and 15% on Ti. A mode can be low because its atoms are heavy, so these shares needn't show which atom is held most loosely.", "At 600 K its phonons are strongly damped. Heat then also shifts their frequencies, which is left out, and can change the value by a third or more.", "A separate calculation of its harmonic spectrum, by frozen waves, found no imaginary mode at its own wavevectors."]}, "run_times": {"this_property": ["Drawing of randomly displaced supercells: 2 s on 4 vCPUs (AMD EPYC).", "r²SCAN single point, 78 runs: from 9 s (48 atoms, 4 k-points) to 25 s (60 atoms, 6 k-points) on 4 vCPUs (AMD EPYC), summing to 20 min.", "r²SCAN single point, 44 runs (60 atoms): from 6 s to 11 s (both of those: 8 k-points) on 16 vCPUs (AMD EPYC), summing to 6.7 min.", "r²SCAN DFPT permittivity and Born charges with their ground state (12 atoms, 80 k-points, further k-points of its own for the field's response): 8 s on 16 vCPUs (AMD EPYC).", "phono3py and FourPhonon, phonon Boltzmann transport with three-phonon scattering and randomly sampled four-phonon processes, after a fit of force constants to given forces (12 atoms, 702 three-phonon q-points): 5.0 min on 16 vCPUs (AMD EPYC).", "Together these used 4.5 vCPU-hours."]}}